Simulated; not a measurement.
{"formula": "Ag2S", "space_group": "P2_12_12", "property": "lattice thermal conductivity", "of": {"temperature_K": 600}, "method": {"name": "the phonons' Boltzmann equation with three-phonon, four-phonon and isotope scattering, and wave-like tunnelling between branches, on forces from r²SCAN+rVV10", "program": "The DFT code, phono3py 4.13 and FourPhonon 1.3, with our own scripts for the force constants", "known_error": "In our tests near 300 K, some in PBEsol, crystals that were too anharmonic for this method or had imaginary modes came out at 0.3 to 4 times the measured value."}, "notes": ["Wavevectors q are in the reciprocal axes of the conventional cell.", "The remaining notes are on the crystal's structure and ground state.", "r²SCAN+rVV10 puts Cu's and Ag's filled d levels too high, so such a compound's gap is typically 0.6 to 1.1 eV too narrow, and can close."], "caution": "Some of these results are doubtful; see the notes after them.", "structure": {"cell": {"a": 5.37, "b": 5.589, "c": 4.025}, "sites": [["Ag", "4c", 0.2279, 0.329, 0.4129], ["S", "2a", 0, 0, 0.1419]], "relaxed_in": "r²SCAN+rVV10", "starting_structure": "a calculated one from the Materials Project"}, "values": {"conductivity_W_per_m_K": null}, "ground_state": {"method": "r²SCAN+rVV10", "program": "dft", "energy_above_hull_meV_per_atom": 29, "magnetic_order": "none"}, "notes_on_the_results": {"notes": ["The conductivity isn't settled, since in displacements as large as thermal motion's at 600 K the cubic forces are 38.7% of the harmonic ones, and we trust force constants of the lattice at rest only up to 30%. The fitted force constants give no imaginary phonon.", "Its phonons' widths are on average 27.5% of their frequencies, counting none as over 100%, where we trust this perturbation theory only up to 8%. Without four-phonon scattering, whose calculated rates are unsure once they are so high, the mean width would be 15.0%. The solution itself came to 0.38 W/(m K), as a mean over directions. That and the figures below may be far off, and count as no values. In our tests, crystals that were too anharmonic mostly came out at 0.4 to 0.9 times their measured conductivities, but CuI at 4 times. The force constants were fitted to the forces in 244 randomly displaced supercells, with Born charges found by perturbation theory with r²SCAN.", "By direction, the solution came to 0.40 W/(m K) along a, 0.47 along b and 0.26 along c.", "The heat capacity is 2.03 MJ/(m³ K). In displacements as large as classical thermal motion's, the cubic forces are 39% of the harmonic ones. The strongest bonds set that figure, which says little of a loosely held atom. Over all the modes, most of which carry little heat, the phonons' widths are on average 27.5% of their frequencies, and would be 15.0% without four-phonon scattering. Four-phonon collisions make 39% of the scattering of those that carry the heat.", "Half of the heat is carried by phonons below 45 cm⁻¹, and nine tenths below 239, in a spectrum that reaches 305 and whose widest gap runs from 133 to 178. Half is carried by free paths of over 0.41 nm, in modes that hold 5.4% of the heat capacity. Half is carried by phonons that are faster than 1.3 km/s, and half by those that live longer than 0.36 ps. These medians follow whichever modes still carry the heat, so more scattering can raise them.", "By frequency, in steps of 50 cm⁻¹ from zero, the shares of the heat are 53, 24, 7, 2, 7 and 9%. By branch, counted from the lowest at each wavevector, the first 6 carry 21, 19, 12, 4, 7 and 4%, and the other 12 together 34%.", "These are the 8 modes with the largest shares of the heat on this mesh of 1,815 wavevectors, each with its number of equivalent wavevectors, its frequency, speed and lifetime, and their joint share: branch 1 at q = (0, 0, 1/15), ×2, 7 cm⁻¹, 1.3 km/s, 25 ps, 1.8%; branch 3 at q = (0, 0, 1/15), ×2, 16 cm⁻¹, 2.8 km/s, 4.7 ps, 1.7%; branch 2 at q = (1/11, 0, 1/15), ×4, 14 cm⁻¹, 1.9 km/s, 5.6 ps, 1.6%; branch 1 at q = (0, 1/11, 0), ×2, 7 cm⁻¹, 1.3 km/s, 20 ps, 1.6%; branch 1 at q = (1/11, 1/11, 1/15), ×8, 12 cm⁻¹, 1.6 km/s, 4.3 ps, 1.5%; branch 2 at q = (1/11, 0, 0), ×2, 12 cm⁻¹, 2.1 km/s, 6.8 ps, 1.5%; branch 2 at q = (0, 1/11, 0), ×2, 12 cm⁻¹, 2.1 km/s, 6.9 ps, 1.3%; branch 2 at q = (0, 1/11, 1/15), ×4, 14 cm⁻¹, 1.9 km/s, 4.3 ps, 1.1%. The modes nearest Γ also stand for the longer waves that the mesh misses, so their shares, and those of the lowest frequencies, depend on the mesh. The four-phonon rates are sampled at random, so the lifetime and share of a mode that is scattered mostly that way can be far off.", "It would be 30% higher without four-phonon scattering, the same with one isotope of each element, and the same by relaxation times, which treat every collision as resisting the flow. Tunnelling between modes gives 59% of it, or 0.22 W/(m K), which is left out of the shares of the heat above. Our own correction for the longest sound waves, which phono3py's mesh samples poorly, gives 3% of the conductivity. In grains of 100 nm, whose walls scatter every phonon, it is 0.37 W/(m K), or 97% as much. That includes 0.22 W/(m K) of tunnelling, which was calculated again with the walls' scattering added to the modes' widths. Of the heat in those grains, tunnelling aside, half is carried below 49 cm⁻¹ and nine tenths below 242, and the lowest three branches carry 50%. With tunnelling, the conductivity within such a grain is 0.40 W/(m K) along a, 0.46 along b and 0.26 along c. Tunnelling isn't calculated again for the mean values without four-phonon scattering and with one isotope of each element, but is held at 0.22 W/(m K).", "By the fitted force constants, the lowest optical mode at Γ is 40 cm⁻¹, with 100% of its kinetic energy on Ag; and the lowest mode of the waves that double the cell, at q = (1/2, 1/2, 1/2), is 28 cm⁻¹, moving the atoms mostly along c, with 93% of its kinetic energy on Ag. Under 40 cm⁻¹ the fit can be off by tens of cm⁻¹, and can hide a weak instability. A mode can be low because its atoms are heavy, so these shares needn't show which atom is held most loosely.", "At 600 K its phonons are strongly damped. Heat then also shifts their frequencies, which is left out, and can change the value by a third or more.", "A separate calculation of its harmonic spectrum, by frozen waves, found no imaginary mode at its own wavevectors.", "The remaining notes are on the crystal's structure and ground state.", "The crystal's relaxation began in space group P2_1 with 6 atoms in the primitive cell, and ended within 0.03 Å of the higher symmetry of space group P2_12_12.", "The crystal lies 29 meV per atom above another structure of this formula, one from the Materials Project in space group Cmcm."]}, "run_times": {"this_property": ["Drawing of randomly displaced supercells: 2 s on 4 vCPUs (AMD EPYC).", "r²SCAN+rVV10 single point, 248 runs: from 6 s (18 atoms, 48 k-points) to 60 s (30 atoms, 36 k-points) on 16 vCPUs, summing to 95 min.", "r²SCAN DFPT permittivity and Born charges with their ground state (6 atoms, 200 k-points, further k-points of its own for the field's response): 30 s on 16 vCPUs (Intel Xeon).", "phono3py and FourPhonon, phonon Boltzmann transport with three-phonon scattering and randomly sampled four-phonon processes, after a fit of force constants to given forces (6 atoms, 1,815 three-phonon q-points): 3.7 min on 16 vCPUs (AMD EPYC).", "Together these used 26 vCPU-hours."]}}